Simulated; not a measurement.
{"formula": "SrZr4(PO4)6", "space_group": "R-3", "property": "spin–orbit splittings at the band edges", "method": {"name": "r²SCAN with spin–orbit coupling", "program": "dft", "known_error": "In our tests on 11 semiconductors with no atom heavier than tellurium, r²SCAN's split-off energies were typically 5% under the measured ones (in Carrier and Wei, arXiv:cond-mat/0403409), while its gaps are usually too narrow, and its spin splittings have had only one test against measurement (Sakano et al., arXiv:1205.3005)."}, "notes": ["The bands, and so the gap, were made self-consistent with spin–orbit coupling, with no atom moved.", "The crystal has an inversion, which with time reversal keeps every level twofold, so no band's spins are split.", "Coordinates of k are in the reciprocal axes of the conventional cell.", "The remaining notes are on the crystal's structure and ground state.", "The gap in r²SCAN is typically 20 to 30% too narrow, by our tests."], "values": {"r²SCAN_gap_without_the_coupling_eV": 5.21, "r²SCAN_gap_with_the_coupling_eV": 5.21, "valence_top_at": "zone-boundary point k = (0, 0.5, 1)", "conduction_bottom_at": "near k = (0, 0, 1)", "valence_spin_splitting_meV": 0, "valence_spin_splitting_coefficient_α_eV_Å": 0, "conduction_spin_splitting_meV": 0, "conduction_spin_splitting_coefficient_α_eV_Å": 0}, "structure": {"cell": {"a": 8.738, "c": 23.458}, "sites": [["Sr", "3a", 0, 0, 0], ["Zr", "6c", 0, 0, 0.1496], ["Zr", "6c", 0, 0, 0.3559], ["P", "18f", 0.0083, 0.2907, 0.7476], ["O", "18f", 0.0025, 0.1822, 0.0881], ["O", "18f", 0.0035, 0.8086, 0.1972], ["O", "18f", 0.0568, 0.2201, 0.4029], ["O", "18f", 0.0652, 0.2187, 0.6975]], "relaxed_in": "r²SCAN", "starting_structure": "a calculated one from the Materials Project"}, "ground_state": {"method": "r²SCAN", "program": "dft", "energy_above_hull_meV_per_atom": 0, "magnetic_order": "none"}, "notes_on_the_results": {"notes": ["Without the coupling, neither edge is a threefold level that lies clear of the other bands, so no split-off energy is given."]}, "run_times": {"this_property": ["r²SCAN+SOC single point with band energies (35 atoms, 25 k-points, with a search for the band edges over many further k-points): 29 s on 16 vCPUs (AMD EPYC)."]}}